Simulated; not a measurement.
{"formula": "LaTiIr2Zn", "space_group": "I-4m2", "property": "plasma frequency and Fermi velocity", "method": {"name": "r²SCAN", "program": "The DFT code and BoltzTraP2 26.3.1", "known_error": "In our tests on 28 metals, its plasma frequencies missed the measured ones by 13% in the median and were mostly too high, most of all in the magnets Fe and FeSn, at 1.7 and 2.6 times the measured."}, "notes": ["BoltzTraP2 interpolated the bands from 187 irreducible k-points. The sums over the Fermi surface are at 300 K, without spin–orbit coupling. The plasma frequency is Drude's, unscreened. All electrons are taken to have one mean free path λ, which isn't calculated. Correlations that make electrons heavier are left out."], "values": {"plasma_frequency_eV": 3.22, "rms_fermi_velocity_1e5_m_per_s": 4.09, "resistivity_times_mean_free_path_1e-16_ohm_m2": 20.3, "lowest_plasma_frequency_eV": 3.12, "highest_plasma_frequency_eV": 3.26, "resistivity_times_mean_free_path_along_best_axis_1e-16_ohm_m2": 19.8, "resistivity_times_mean_free_path_along_worst_axis_1e-16_ohm_m2": 21.3}, "structure": {"cell": {"a": 4.093, "c": 11.46}, "sites": [["La", "2a", 0, 0, 0], ["Ti", "2c", 0, 0.5, 0.25], ["Ir", "4e", 0, 0, 0.3856], ["Zn", "2d", 0, 0.5, 0.75]], "relaxed_in": "r²SCAN", "starting_structure": "a calculated one from the Alexandria database"}, "ground_state": {"method": "r²SCAN", "program": "dft", "energy_above_hull_meV_per_atom": 60, "magnetic_order": "none"}, "notes_on_the_results": {"notes": ["The plasma frequency is 3.26 eV in the ab plane and 3.12 along c, with a root mean square of 3.22. On their own k-mesh, these sums have 0.46 states per eV and atom at the Fermi level.", "The resistivity times λ is 19.8 × 10⁻¹⁶ Ω m² in the ab plane and 21.3 along c, with a harmonic mean of 20.3."]}, "run_times": {"this_property": ["r²SCAN single point with band energies, 3 runs (5 atoms, 512 k-points): from 12 s (bands at 87 k-points) to 40 s (bands at 320 k-points) on 4 vCPUs (AMD EPYC), summing to 68 s.", "BoltzTraP2, band interpolation and Boltzmann transport, 2 runs (5 atoms, 4 bands): 4 s (87 irreducible k-points) and 4 s (187 irreducible k-points) on 4 vCPUs (AMD EPYC).", "Together these used 5.1 vCPU-minutes."]}}